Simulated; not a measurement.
{"formula": "PtS2", "space_group": "R-3m", "property": "point defect", "of": {"defect": "interstitial H"}, "method": {"name": "HSE06 supercell at one k-point, with the atoms held where r²SCAN+rVV10 left them after a search in PBEsol, and corrected for its size", "program": "VASP 6.6.1, with our DFT code for the band gap and the permittivities, and pydefect 0.10.1 for the correction"}, "notes": ["Charges from +1 to −1 were calculated, in a supercell of 48 atoms whose images lie 9.8 Å apart. There, at one mean-value k-point, away from Γ, VASP relaxed eleven defect structures with PBEsol, and then, with r²SCAN+rVV10, the best at each charge that the defect held. A relaxation stops, often at its first step in the second functional, once it is predicted to gain under 4 meV more in the first or 8 meV in the second, and that gain is counted. One that runs out of steps may have up to 50 meV left. The size correction (after Kumagai and Oba) uses a static permittivity of 6.2 to 15.1 by axis.", "Only the nearest neighbours are listed, so longer bonds may be left out.", "The remaining notes are on the crystal's structure and ground state.", "The gap in r²SCAN+rVV10 is typically 20 to 30% too narrow, by our tests."], "structure": {"cell": {"a": 3.529, "c": 16.569}, "sites": [["Pt", "3a", 0, 0, 0], ["S", "6c", 0, 0, 0.2583]], "relaxed_in": "r²SCAN+rVV10", "starting_structure": "a calculated one from the Open Quantum Materials Database"}, "values": {"host_band_gap_eV": 1.76, "stable_charges": [1, 0, -1], "transition_levels": [{"charges": "+1/0", "above_valence_band_eV": 1.15, "below_conduction_band_eV": 0.61}, {"charges": "0/-1", "above_valence_band_eV": 1.47, "below_conduction_band_eV": 0.29}]}, "ground_state": {"method": "r²SCAN+rVV10", "program": "our DFT code", "energy_above_hull_meV_per_atom": 9, "magnetic_order": "none"}, "notes_on_the_results": {"notes": ["VASP then ran HSE06 on four of the defect's structures and on the perfect cell, with the atoms held. Those are the states that were stable in r²SCAN or might become so, and the hybrid hasn't tested any other charge. The valence-band top is the perfect cell's highest level, moved by r²SCAN's step from its k-point to the true top, and the gap of 1.8 eV is HSE06's by our DFT code. These values leave out spin–orbit coupling, which widens the ground state's gap by 0.02 eV.", "As the Fermi level rises through the gap, the defect's charge goes from +1 to 0, then −1. (+1/0) lies 1.15 eV above the valence-band top and 0.61 eV below the conduction-band bottom. (0/−1) lies 1.47 eV above the valence-band top and 0.29 eV below the conduction-band bottom.", "Counting from the valence-band top, the study from r²SCAN+rVV10's energies, in the same gap, has (+1/0) at 1.08 eV; (0/−1) at 1.43 eV.", "At a charge of +1, it has 1 S at 1.36 Å. At a charge of 0, with one unpaired electron and 77% of the atoms' spin on one Pt and one S, it has 1 S at 1.37 Å. At a charge of −1, it has 1 S at 1.60 Å and 1 Pt at 1.67 Å.", "The remaining notes are on the crystal's structure and ground state.", "The crystal lies 9 meV per atom above another structure of this formula, a measured one (COD 1541044) in space group P-3m1."], "on_the_method": {"known_error": "This sort of defect wasn't checked systematically, but donors' levels deeper than 0.1 eV were 0.3 eV from measured ones on average, and anion vacancies' 0.5 eV."}}, "run_times": {"this_property": ["Our DFT code, r²SCAN single point, 2 runs (3 atoms): 4 s (196 k-points) and 9 s (784 k-points) on 4 vCPUs.", "Our DFT code, r²SCAN single point with band energies, 2 runs (3 atoms, 196 k-points): 4 s (bands at 31 k-points) and 5 s (bands at 100 k-points) on 4 vCPUs (Intel Xeon).", "Our DFT code, HSE06 single point with band energies, 2 runs (3 atoms, 256 k-points): 11 s (bands at 1 k-point) and 16 s (bands at 4 k-points) on 16 vCPUs.", "Our DFT code, r²SCAN single point with band energies (3 atoms, 320 k-points, bands at 4 k-points): 4 s on 4 vCPUs (AMD EPYC).", "Our DFT code, r²SCAN DFPT Γ-point phonons, permittivity and Born charges with their ground state (3 atoms, 392 k-points, further k-points of its own for the field's response): 26 s on 4 vCPUs (Intel Xeon).", "pydefect, finite-size charge corrections, 18 runs: 2 to 6 s each on 4 vCPUs (AMD EPYC), summing to 46 s.", "Its runs, timed or not, include those on the perfect crystal, and the semilocal search for the defect's structures."]}}